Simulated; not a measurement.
{"formula": "LaHfAuAs3", "space_group": "P2_1/m", "property": "Mössbauer parameters", "of": {"nucleus": "197Au"}, "method": {"name": "r²SCAN", "program": "dft", "known_error": "Those of linear gold(I) were 11 to 38% too small, and those of square-planar gold(III) up to 1.9 mm/s off, most of all where the measured one is near zero."}, "notes": ["Spin–orbit coupling is left out, which can move the gradients at and beside Hf and Au. In our tests it moved some heavy elements' by next to nothing, and Bi's in Bi₂Se₃ by over half."], "values": {"sites": {"Au": {"isomer_shift_mm_per_s": null, "quadrupole_splitting_mm_per_s": 1.51, "Vzz_1e21_V_per_m2": 14.3, "asymmetry": 0, "Vzz_axis": "at 60° to its shortest bond (to As)"}}}, "structure": {"cell": {"a": 7.86, "b": 3.992, "c": 9.156, "beta": 105.99}, "sites": [["La", "2e", 0.2132, 0.25, 0.2458], ["Hf", "2e", 0.6808, 0.25, 0.1626], ["Au", "2e", 0.1185, 0.25, 0.5783], ["As", "2e", 0.0926, 0.25, 0.8621], ["As", "2e", 0.5597, 0.25, 0.8555], ["As", "2e", 0.6958, 0.25, 0.4648]], "relaxed_in": "r²SCAN", "starting_structure": "a calculated one from the Alexandria database"}, "ground_state": {"method": "r²SCAN", "program": "dft", "energy_above_hull_meV_per_atom": 40, "magnetic_order": "none"}, "notes_on_the_results": {"notes": ["The parameters are for atoms at rest. Velocities are for the γ ray of 77.3 keV. The splitting has the sign of eQVzz, for the ground level's tabulated quadrupole moment Q of +547 mb (Stone, IAEA, INDC(NDS)-0833, 2021).", "At Au the isomer shift comes out as +1.50 mm/s.", "By Löwdin's projections in the DFT code, Au's d orbitals hold 9.58 electrons, and dxy + dx²−y² − (dxz + dyz)/2 − dz² is −0.04, with z along the axis of Vzz. These counts move charge from anions to cations, so they compare only between sites with like neighbours, and to about 0.03 electron. A positive imbalance makes Vzz more positive, but uneven p orbitals, which aren't counted, often outweigh it.", "The isomer shift is against a source in Pt, from the density at the nucleus by a straight line that is fitted to the measured shifts of 12 sites. It misses those by nearly a fifth of their range, so the shift isn't given as a value."]}, "run_times": {"this_property": ["r²SCAN single point with electric field gradients (12 atoms, 672 k-points): 43 s on 16 vCPUs (Intel Xeon).", "r²SCAN single point with electric field gradients on a coarser k-mesh as a check (12 atoms, 320 k-points): 2.4 min on 4 vCPUs (Intel Xeon).", "r²SCAN single point (12 atoms, 320 k-points): 23 s on 16 vCPUs (AMD EPYC).", "Together these used 27 vCPU-minutes."]}}